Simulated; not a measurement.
{"material": "Fm-3m HfN(100) on P2₁/c Pt₅Se₄(001)", "family": "joints between two conductors", "design": {"substrate": "Pt5Se4", "film": "HfN", "fit": 1}, "method": "One abrupt interface between two stoichiometric slabs in vacuum, at 0 K, with the film strained to the substrate. Indices are on the axes of each space group's standard setting. Each crystal was relaxed beforehand in r²SCAN+rVV10 in VASP. The learned potential PET-MAD ranked its faces and endings, and with D3 chose the arrangement, and but for magnetic metals and some other magnets set the film's thinning and inner displacements and each slab's far face, which DFT holds as they are. r²SCAN+rVV10 in our DFT code (PAW, 480 eV, dipole correction) relaxed up to 6 Å on each side of the interface, and the same atoms of each slab alone, for up to three pairs of endings. The values are those of the pair with the highest work of separation less the cost of its two cuts, which is the potential's less what the bare slabs gain in DFT.", "check_against_measurements": {"summary": "The works were compared with published values for 30 pairs. The 6 pairs of solid elements, whose values rest on estimated surface energies, were 0.27 J/m² off (root mean square), but the 24 of a metal on a carbide, nitride or boride, mostly measured as liquid drops and then raised by 28% (the median by which the solid metals' calculated surface energies exceed their liquids' measured surface tensions), were 1.3 J/m² too high on average, and their differences hardly beat predicting none (1.15 against 1.26 J/m²). The work functions of 41 faces, nearly all of elements, were 0.31 eV off, and 0.11 eV too low on average. Works between other compounds, and the distance, are unchecked. About a fifth of the library was added after this comparison: most of its magnets, ordered alloys and semimetals, every crystal of over 24 atoms, and those with Pr, Nd or a noble gas.", "properties": {"work of separation": {"bar": "missed, with an error in a change of 1.18 J/m², against a bar of 0.45 and 1.44 for predicting no change", "least_change_taken_as_resolved": "1.45 J/m²"}, "contact potential": {"bar": "missed, with an error in a change of 0.41 eV, against a bar of 0.30 and 0.82 for predicting no change", "least_change_taken_as_resolved": "0.45 eV"}}}, "warnings": ["Nothing tests how far the two crystals would react in time, or whether this interface could be grown. Other faces, endings or oxygen contents can give very different values."], "substrate": {"formula": "Pt5Se4", "space_group": "P2_1/c", "lattice_lengths_A": [6.603, 4.636, 11.174], "face": "(001)", "cells_in_the_ending": 1, "outer_planes_before_relaxing": "Pt, Se₂ at 0.3 Å, Pt₃ at 1.9 Å", "on_the_relaxed_bare_face": "each element's outermost atom lies at a depth of 0.0 Å for Pt and 0.0 Å for Se", "bare_work_function_eV": 5.35}, "film": {"formula": "HfN", "space_group": "Fm-3m", "lattice_lengths_A": [4.514, 4.514, 4.514], "face": "(100)", "cells_in_the_ending": 1, "outer_planes_before_relaxing": "HfN, HfN at 2.3 Å", "on_the_relaxed_bare_face": "each element's outermost atom lies at a depth of 0.0 Å for N and 0.2 Å for Hf", "note": "The lattice lengths are the unstrained crystal's, and the bare levels the strained film's.", "bare_work_function_eV": 2.18}, "fit": "6 cells of HfN(100) on 2 of Pt₅Se₄(001), with [001] along [010], in 61.2 Å² and 126 atoms; the film is strained by +2.7% and −2.5% in the plane and +0.2% along its normal", "values": {"work_of_separation_J_per_m2": 2.22, "shortest_distance_across_A": 2.7, "contact_potential_eV": -3.17}, "standard_errors": {}, "definitions": {"work_of_separation_J_per_m2": "The energy to part the interface into two relaxed slabs, with the film still strained.", "shortest_distance_across_A": "The shortest distance between an atom of the substrate and one of the film.", "contact_potential_eV": "The film's work function less the substrate's, on the bare faces that join."}, "search": ["the learned potential PET-MAD, with D3's dispersion, relaxed 32 placings, and has a work of separation of 2.14 J/m² for this one", "Pt₅Se₄ ends, before relaxing and in one cell of its face, in Pt, Se₂ at 0.3 Å, Pt₃ at 1.9 Å", "HfN ends, before relaxing and in one cell of its face, in HfN, HfN at 2.3 Å"], "other_endings": [], "bonding": "shortest distance across 2.70 Å (Hf–Pt, the film's atom first); contacts within 1.17 times their covalent radii and 0.7 Å of both atoms' shortest: Hf–Pt 6.5 per nm² at 2.70–3.11 Å, Hf–Se 9.8 per nm² at 2.80–3.17 Å", "structure": {"cell_A": [[4.636, 0.0, 0.0], [0.0, 13.205, 0.0], [0.0, 0.0, 43.2]], "symbols": "Pt Se Se Pt Pt Pt Se Se Pt Pt Se Se Pt Pt Pt Se Se Pt Pt Se Se Pt Pt Pt Se Se Pt Pt Se Se Pt Pt Pt Se Se Pt Pt Se Se Pt Pt Pt Se Se Pt Pt Se Se Pt Pt Pt Se Se Pt Hf N Hf N Hf N Hf N Hf N Hf N Hf N Hf N Hf N Hf N Hf N Hf N Hf N Hf N Hf N Hf N Hf N Hf N Hf N Hf N Hf N Hf N Hf N Hf N Hf N Hf N Hf N Hf N Hf N Hf N Hf N Hf N Hf N Hf N Hf N Hf N", "substrate_atoms": 54, "positions_from_the_learned_potential_A": [[0.76, 4.37, 7.45], [2.16, 6.33, 7.46], [4.0, 2.39, 7.55], [3.81, 5.49, 9.14], [2.36, 3.25, 9.17], [0.77, 1.09, 9.1], [0.61, 4.18, 10.69], [2.47, 0.22, 10.69], [3.88, 2.18, 11.01], [1.56, 5.49, 12.7], [0.18, 0.87, 13.01], [2.94, 3.5, 13.07], [3.1, 6.58, 14.57], [0.0, 4.4, 14.59], [1.54, 2.21, 14.62], [1.69, 5.29, 16.11], [4.46, 1.32, 16.18], [3.07, 3.31, 16.49], [0.71, 6.61, 18.17], [2.2, 1.94, 18.48], [4.03, 4.59, 18.6], [3.91, 1.1, 20.01], [2.3, 5.57, 20.06], [0.89, 3.3, 20.07], [0.65, 6.54, 21.65], [2.54, 2.57, 21.86], [3.97, 4.54, 21.89], [0.76, 10.97, 7.45], [2.16, 12.94, 7.46], [4.0, 8.99, 7.55], [3.81, 12.09, 9.14], [2.36, 9.85, 9.17], [0.77, 7.69, 9.1], [0.61, 10.78, 10.69], [2.47, 6.82, 10.69], [3.88, 8.78, 11.01], [1.56, 12.09, 12.7], [0.18, 7.47, 13.01], [2.94, 10.11, 13.07], [3.1, 13.18, 14.57], [0.0, 11.0, 14.59], [1.54, 8.81, 14.62], [1.69, 11.89, 16.11], [4.46, 7.92, 16.18], [3.07, 9.91, 16.49], [0.77, 13.2, 18.11], [2.15, 8.57, 18.48], [4.07, 11.18, 18.48], [3.87, 7.74, 20.06], [2.37, 12.12, 19.94], [0.85, 9.94, 20.05], [0.77, 13.03, 21.54], [2.5, 9.13, 21.71], [3.97, 11.1, 21.86], [3.36, 7.81, 35.54], [1.04, 7.81, 35.75], [1.04, 7.81, 33.38], [3.36, 7.81, 33.4], [3.35, 7.81, 31.13], [1.04, 7.81, 31.13], [1.05, 7.81, 28.86], [3.37, 7.81, 28.9], [3.39, 7.81, 26.62], [1.08, 7.8, 26.49], [1.12, 7.8, 24.18], [3.43, 7.78, 24.39], [3.36, 12.21, 35.54], [1.04, 12.21, 35.75], [1.04, 12.21, 33.38], [3.36, 12.21, 33.4], [3.35, 12.21, 31.13], [1.04, 12.21, 31.13], [1.02, 12.21, 28.86], [3.34, 12.21, 28.89], [3.31, 12.2, 26.63], [0.99, 12.21, 26.5], [0.95, 12.21, 24.16], [3.25, 12.25, 24.39], [1.04, 10.01, 35.54], [3.36, 10.01, 35.75], [3.36, 10.01, 33.38], [1.04, 10.01, 33.4], [1.04, 10.01, 31.13], [3.35, 10.01, 31.13], [3.36, 10.01, 28.86], [1.04, 10.01, 28.9], [1.03, 10.01, 26.62], [3.35, 10.01, 26.53], [3.35, 9.99, 24.27], [1.04, 10.0, 24.44], [3.36, 3.41, 35.54], [1.04, 3.41, 35.75], [1.04, 3.41, 33.38], [3.36, 3.41, 33.4], [3.35, 3.41, 31.13], [1.04, 3.41, 31.13], [1.03, 3.41, 28.89], [3.35, 3.41, 28.93], [3.36, 3.41, 26.69], [1.04, 3.41, 26.54], [1.02, 3.42, 24.11], [3.35, 3.39, 24.58], [1.04, 1.21, 35.54], [3.36, 1.21, 35.75], [3.36, 1.21, 33.38], [1.04, 1.21, 33.4], [1.04, 1.21, 31.13], [3.35, 1.21, 31.13], [3.34, 1.2, 28.87], [1.03, 1.2, 28.91], [0.98, 1.21, 26.64], [3.3, 1.21, 26.55], [3.28, 1.24, 24.36], [0.94, 1.23, 24.45], [1.04, 5.61, 35.54], [3.36, 5.61, 35.75], [3.36, 5.61, 33.38], [1.04, 5.61, 33.4], [1.04, 5.61, 31.13], [3.35, 5.61, 31.13], [3.37, 5.62, 28.88], [1.05, 5.61, 28.91], [1.08, 5.6, 26.65], [3.4, 5.61, 26.56], [3.42, 5.59, 24.31], [1.14, 5.59, 24.49]], "relaxed_positions_A": [[0.76, 4.37, 7.45], [2.16, 6.33, 7.46], [4.0, 2.39, 7.55], [3.81, 5.49, 9.14], [2.36, 3.25, 9.17], [0.77, 1.09, 9.1], [0.61, 4.18, 10.69], [2.47, 0.22, 10.69], [3.88, 2.18, 11.01], [1.56, 5.49, 12.7], [0.18, 0.87, 13.01], [2.94, 3.5, 13.07], [3.1, 6.58, 14.57], [0.0, 4.4, 14.59], [1.54, 2.21, 14.62], [1.69, 5.29, 16.11], [4.46, 1.32, 16.18], [3.07, 3.31, 16.49], [0.72, 6.62, 18.17], [2.18, 1.97, 18.51], [4.01, 4.61, 18.57], [3.89, 1.08, 20.04], [2.3, 5.55, 20.05], [0.85, 3.33, 20.09], [0.64, 6.5, 21.63], [2.51, 2.54, 21.84], [3.94, 4.51, 21.92], [0.76, 10.97, 7.45], [2.16, 12.94, 7.46], [4.0, 8.99, 7.55], [3.81, 12.09, 9.14], [2.36, 9.85, 9.17], [0.77, 7.69, 9.1], [0.61, 10.78, 10.69], [2.47, 6.82, 10.69], [3.88, 8.78, 11.01], [1.56, 12.09, 12.7], [0.18, 7.47, 13.01], [2.94, 10.11, 13.07], [3.1, 13.18, 14.57], [0.0, 11.0, 14.59], [1.54, 8.81, 14.62], [1.69, 11.89, 16.11], [4.46, 7.92, 16.18], [3.07, 9.91, 16.49], [0.79, 13.21, 18.14], [2.13, 8.58, 18.48], [4.07, 11.19, 18.47], [3.85, 7.72, 20.05], [2.38, 12.09, 19.96], [0.84, 9.93, 20.07], [0.78, 12.98, 21.56], [2.49, 9.11, 21.72], [3.96, 11.07, 21.85], [3.34, 7.81, 35.56], [1.02, 7.81, 35.76], [1.02, 7.81, 33.4], [3.34, 7.81, 33.42], [3.33, 7.81, 31.15], [1.02, 7.81, 31.15], [1.03, 7.82, 28.86], [3.34, 7.81, 28.94], [3.37, 7.81, 26.66], [1.05, 7.81, 26.49], [1.08, 7.8, 24.24], [3.4, 7.78, 24.41], [3.34, 12.22, 35.56], [1.02, 12.21, 35.76], [1.02, 12.21, 33.4], [3.34, 12.21, 33.42], [3.33, 12.21, 31.15], [1.02, 12.21, 31.15], [1.0, 12.21, 28.86], [3.32, 12.22, 28.93], [3.3, 12.2, 26.66], [0.97, 12.22, 26.5], [0.94, 12.21, 24.24], [3.23, 12.26, 24.43], [1.02, 10.01, 35.56], [3.34, 10.01, 35.76], [3.34, 10.01, 33.4], [1.02, 10.01, 33.42], [1.02, 10.01, 31.15], [3.33, 10.01, 31.15], [3.33, 10.01, 28.85], [1.02, 10.01, 28.94], [1.01, 10.02, 26.66], [3.33, 10.01, 26.52], [3.32, 10.0, 24.3], [1.02, 10.01, 24.47], [3.34, 3.41, 35.56], [1.02, 3.41, 35.76], [1.02, 3.41, 33.4], [3.34, 3.41, 33.42], [3.33, 3.41, 31.15], [1.02, 3.41, 31.15], [1.01, 3.41, 28.89], [3.33, 3.41, 28.96], [3.33, 3.42, 26.7], [1.01, 3.41, 26.53], [1.0, 3.44, 24.14], [3.32, 3.39, 24.59], [1.02, 1.21, 35.56], [3.34, 1.21, 35.76], [3.34, 1.21, 33.4], [1.02, 1.21, 33.42], [1.02, 1.21, 31.15], [3.33, 1.21, 31.15], [3.32, 1.21, 28.86], [1.01, 1.21, 28.94], [0.97, 1.23, 26.67], [3.29, 1.2, 26.56], [3.26, 1.25, 24.4], [0.92, 1.24, 24.46], [1.02, 5.61, 35.56], [3.34, 5.61, 35.76], [3.34, 5.61, 33.4], [1.02, 5.61, 33.42], [1.02, 5.61, 31.15], [3.33, 5.61, 31.15], [3.34, 5.61, 28.88], [1.02, 5.62, 28.95], [1.05, 5.6, 26.68], [3.37, 5.62, 26.56], [3.38, 5.59, 24.33], [1.11, 5.6, 24.51]], "largest_force_eV_per_A": 0.031}, "run_times": ["structure search with the learned potential PET-MAD and D3 (126 atoms): 131 s on 16 vCPUs (Intel Xeon).", "r²SCAN+rVV10 relaxation of a slab in our DFT code, 3 runs (54 to 126 atoms): 80 to 488 s each on 16 vCPUs (AMD EPYC).", "r²SCAN+rVV10 single point of a slab in our DFT code (126 atoms): 452 s on 60 vCPUs (Intel Xeon).", "r²SCAN+rVV10 single point of a slab in our DFT code, 2 runs (54 to 72 atoms): 102 to 127 s each on 16 vCPUs (AMD EPYC)."]}